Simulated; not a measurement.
{"series": "CH3NCCH2* → CH3N* + CH2C*, on the clean faces of conductors", "what_changes": "the face", "about": "These values are gathered from the members' own records, and the series may have further members that aren't given here. A pair of members is compared in the methods that have both. The methods disagree on it if two put it in opposite orders, each by more than any stated margin, and it's otherwise too close to tell if one is within that margin. Signs are counted likewise. A percentage is null where the mean size is within the margin. Agreement between methods doesn't show that they're right.", "quantities": [{"quantity": "the reaction's energy, in eV", "methods_and_checks": ["Plane-wave PAW DFT. rev-vdW-DF2 made the structures and vibrations, from starts that learned potentials proposed, and r²SCAN+rVV10, optB88-vdW and RPBE are single points on those structures. optB88-vdW is close kin to rev-vdW-DF2, so their agreement shows little, and RPBE has no dispersion, so it binds large fragments too weakly. A star marks what is adsorbed. Each fragment is alone in its cell on a clean face, where a film that grows is crowded and rough. Energies are electronic, with no zero-point energy unless they say so. Against 9 binding energies of H, O and small molecules on Ru, Rh and Ir, derived from measurements, the mean absolute error was 0.33 eV (29% of the mean size) in rev-vdW-DF2, 0.49 (43%) in r²SCAN+rVV10, 0.33 (29%) in optB88-vdW and 0.29 (25%) in RPBE. In rev-vdW-DF2, all of them were too strong. RPBE's error is mostly that of NH₃ and two alkanes, which it binds too weakly or not at all. In rev-vdW-DF2, 7 differences between them of over 0.2 eV (0.61 on average) were 25% off, and 100% had the right sign. So rev-vdW-DF2 missed our pass mark (0.2 eV and 25%, with differences under 50% off and 85% right in sign). Trends between faces are barely tested. No measured case had a halogen, a precursor or a large ligand, or was on Mo or a compound."], "members": [{"member": "Al₃Sc(111)", "rev-vdW-DF2": -0.52, "r²SCAN+rVV10": -0.58, "optB88-vdW": -0.62, "RPBE": -0.49}, {"member": "CsCl-type RuSi(110)", "rev-vdW-DF2": -0.5, "r²SCAN+rVV10": -0.51, "optB88-vdW": -0.49, "RPBE": -0.38}, {"member": "NiAl(110)", "rev-vdW-DF2": 0.0, "r²SCAN+rVV10": -0.04, "optB88-vdW": -0.04, "RPBE": -0.03}, {"member": "Ni₂Al₃(10-11)", "rev-vdW-DF2": -0.52, "r²SCAN+rVV10": -0.7, "optB88-vdW": -0.57, "RPBE": -0.41}], "agreement": {"margin": 0.05, "all methods but RPBE": {"on_each_member's_sign": {"agree": 3, "disagree": 0, "too_close_to_tell": 1}, "on_each_pair's_order": {"agree": 3, "disagree": 0, "too_close_to_tell": 3}}, "all methods": {"on_each_member's_sign": {"agree": 3, "disagree": 0, "too_close_to_tell": 1}, "on_each_pair's_order": {"agree": 3, "disagree": 1, "too_close_to_tell": 2}}, "r²SCAN+rVV10 against rev-vdW-DF2": {"on_each_member's_sign": {"agree": 3, "disagree": 0, "too_close_to_tell": 1}, "on_each_pair's_order": {"agree": 3, "disagree": 0, "too_close_to_tell": 3}, "mean_difference": -0.0725, "mean_absolute_difference_as_percent_of_the_mean_size": 18.8, "mean_absolute_difference_in_changes_between_members_as_percent_of_their_mean_size": 33.5}, "optB88-vdW against rev-vdW-DF2": {"on_each_member's_sign": {"agree": 3, "disagree": 0, "too_close_to_tell": 1}, "on_each_pair's_order": {"agree": 3, "disagree": 0, "too_close_to_tell": 3}, "mean_difference": -0.045, "mean_absolute_difference_as_percent_of_the_mean_size": 13.0, "mean_absolute_difference_in_changes_between_members_as_percent_of_their_mean_size": 21.5}, "RPBE against rev-vdW-DF2": {"on_each_member's_sign": {"agree": 3, "disagree": 0, "too_close_to_tell": 1}, "on_each_pair's_order": {"agree": 3, "disagree": 0, "too_close_to_tell": 3}, "mean_difference": 0.0575, "mean_absolute_difference_as_percent_of_the_mean_size": 18.8, "mean_absolute_difference_in_changes_between_members_as_percent_of_their_mean_size": 33.5}}}, {"quantity": "the barrier, as the rise from the reactants to the highest of them, the top and the products, in eV", "methods_and_checks": ["Plane-wave PAW DFT. rev-vdW-DF2 made the structures and vibrations, from starts that learned potentials proposed, and r²SCAN+rVV10, optB88-vdW and RPBE are single points on those structures. optB88-vdW is close kin to rev-vdW-DF2, so their agreement shows little, and RPBE has no dispersion, so it binds large fragments too weakly. A star marks what is adsorbed. Each fragment is alone in its cell on a clean face, where a film that grows is crowded and rough. Energies are electronic, with no zero-point energy unless they say so. Against 15 barriers of small molecules on Ru, Rh, Ir and NiAl, derived from measurements (three are those of functionals that match molecular beams, one of them RPBE), the mean absolute error was 0.41 eV (46% of the mean size) in rev-vdW-DF2, 0.50 (55%) in r²SCAN+rVV10, 0.35 (39%) in optB88-vdW and 0.16 (18%) in RPBE. On average rev-vdW-DF2 put the 7 from the gas 0.56 eV (77%) too low, the 5 splittings on the surface 0.29 eV (31%) too low and the 3 recombinations 0.28 eV (22%) too high. In rev-vdW-DF2, 29 differences between them of over 0.2 eV (0.87 on average) were 58% off, and 86% had the right sign. So rev-vdW-DF2 missed our pass mark (0.2 eV and 25%, with differences under 50% off and 85% right in sign). RPBE met it. Trends between faces are barely tested. No measured case had a halogen, a precursor or a large ligand, or was on Mo or a silicide."], "members": [{"member": "Al₃Sc(111)", "rev-vdW-DF2": 1.01, "r²SCAN+rVV10": 1.08, "optB88-vdW": 0.98, "RPBE": 1.11}, {"member": "CsCl-type RuSi(110)", "rev-vdW-DF2": 0.94, "r²SCAN+rVV10": 1.05, "optB88-vdW": 0.93, "RPBE": 0.99}, {"member": "NiAl(110)", "rev-vdW-DF2": 1.17, "r²SCAN+rVV10": 1.2, "optB88-vdW": 1.18, "RPBE": 1.25}, {"member": "Ni₂Al₃(10-11)", "rev-vdW-DF2": 1.61, "r²SCAN+rVV10": 1.6, "optB88-vdW": 1.56, "RPBE": 1.72}], "agreement": {"margin": 0.05, "all methods but RPBE": {"on_each_member's_sign": {"agree": 4, "disagree": 0}, "on_each_pair's_order": {"agree": 5, "disagree": 0, "too_close_to_tell": 1}}, "all methods": {"on_each_member's_sign": {"agree": 4, "disagree": 0}, "on_each_pair's_order": {"agree": 5, "disagree": 0, "too_close_to_tell": 1}}, "r²SCAN+rVV10 against rev-vdW-DF2": {"on_each_member's_sign": {"agree": 4, "disagree": 0}, "on_each_pair's_order": {"agree": 5, "disagree": 0, "too_close_to_tell": 1}, "mean_difference": 0.05, "mean_absolute_difference_as_percent_of_the_mean_size": 4.7, "mean_absolute_difference_in_changes_between_members_as_percent_of_their_mean_size": 18.4}, "optB88-vdW against rev-vdW-DF2": {"on_each_member's_sign": {"agree": 4, "disagree": 0}, "on_each_pair's_order": {"agree": 5, "disagree": 0, "too_close_to_tell": 1}, "mean_difference": -0.02, "mean_absolute_difference_as_percent_of_the_mean_size": 2.1, "mean_absolute_difference_in_changes_between_members_as_percent_of_their_mean_size": 9.2}, "RPBE against rev-vdW-DF2": {"on_each_member's_sign": {"agree": 4, "disagree": 0}, "on_each_pair's_order": {"agree": 6, "disagree": 0}, "mean_difference": 0.085, "mean_absolute_difference_as_percent_of_the_mean_size": 7.2, "mean_absolute_difference_in_changes_between_members_as_percent_of_their_mean_size": 9.2}}}]}